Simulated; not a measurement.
{"formula": "Sr2Zn(OH)6", "space_group": "P2_1/c", "property": "elastic stiffness", "method": {"name": "r²SCAN, from the stresses under strains of about 1% with the atoms relaxed, at 0 K", "program": "dft", "known_error": "In our tests of r²SCAN on semiconductors and insulators without moments, the bulk modulus was typically 6% from the measured one (167 crystals), and the shear modulus 4%, mostly too high (57)."}, "notes": ["The constants are the independent ones, in Voigt's notation, with x along a and y in the plane of a and b.", "The first three moduli are a polycrystal's, as Hill's means of Reuss's and Voigt's bounds, and they give the sound speeds and the Debye temperature. The hydrostatic bulk modulus is a single crystal's, in the limit of zero pressure. The minimum conductivity is Cahill's estimate of what vibrations alone would carry in the same solid fully disordered, at high temperature, and isn't the crystal's.", "An elastically stable crystal can still have unstable vibrations.", "The remaining notes are on the crystal's structure and ground state.", "The gap in r²SCAN is typically 20 to 30% too narrow, by our tests."], "values": {"bulk_modulus_GPa": 61.0, "shear_modulus_GPa": 32.8, "young_modulus_GPa": 83.4, "poisson_ratio": 0.27, "elastically_stable": true, "elastic_constants_GPa": {"C11": 88.6, "C12": 45.8, "C13": 40.2, "C22": 107, "C23": 44.2, "C33": 97.1, "C44": 43.9, "C55": 35.1, "C66": 34.2, "C15": -4.4, "C25": -6.9, "C35": 0.5, "C46": -0.1}, "density_g_per_cm3": 3.98, "hydrostatic_bulk_modulus_GPa": 60.6, "bulk_modulus_bounds_GPa": [60.6, 61.5], "shear_modulus_bounds_GPa": [32.1, 33.5], "universal_anisotropy_index": 0.24, "bulk_over_shear_modulus": 1.86, "young_moduli_along_x_y_z_GPa": [63.1, 75.9, 71.9], "linear_compressibilities_along_x_y_z_per_TPa": [6.61, 4.29, 5.6], "longitudinal_sound_speed_km_per_s": 5.13, "transverse_sound_speed_km_per_s": 2.87, "mean_sound_speed_km_per_s": 3.19, "debye_temperature_K": 449, "minimum_lattice_thermal_conductivity_W_per_m_K": 1.3}, "structure": {"cell": {"a": 5.716, "b": 6.184, "c": 9.849, "beta": 124.78}, "sites": [["Sr", "4e", 0.2812, 0.0753, 0.746], ["Zn", "2a", 0, 0, 0], ["O", "4e", 0.1415, 0.0314, 0.2473], ["O", "4e", 0.2172, 0.7191, 0.0484], ["O", "4e", 0.3878, 0.2107, 0.0556], ["H", "4e", 0.2906, 0.5755, 0.8093], ["H", "4e", 0.3029, 0.7177, 0.9874], ["H", "4e", 0.2868, 0.1818, 0.469]], "relaxed_in": "r²SCAN", "starting_structure": "a measured one from the Crystallography Open Database"}, "ground_state": {"method": "r²SCAN", "program": "dft", "energy_above_hull_meV_per_atom": 0, "magnetic_order": "none"}, "run_times": {"this_property": ["r²SCAN relaxation in a fixed cell for the elastic constants, 9 runs (30 atoms, 72 k-points): from 9 s (1 step) to 33 s (5 steps) on 16 vCPUs (AMD EPYC), summing to 2.7 min."]}}